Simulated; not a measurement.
{"property": "binding of a point defect to a dislocation", "host": "Si", "host_structure": "diamond-cubic", "dislocation": "Frank partial of vacancy type", "burgers_vector": "1/3⟨111⟩, 3.14 Å long", "line": "⟨110⟩", "fault_plane": "{111}", "form": "5/7 ring, with every atom fourfold (rings as seen along the line), which in r²SCAN lies 0.07 eV/Å above the lowest form found", "defect": "interstitial Na", "series": ["Interstitials at the Frank partial of vacancy type in Si, by defect", "Interstitial Na at the dislocations of Si, by dislocation", "Interstitial Na at the Frank partial of vacancy type in diamond-cubic elements, by host"], "definition": "The defect's energy in the perfect crystal less that at its best place found at the core, each over the same cell without it, so that a positive value means attraction. The defect is defined by the atoms added and removed, and may take any shape. The main value has the Fermi level at the middle of each method's own gap, and on each side the charge that HSE06 makes stable there, among those found. The cores' own bands keep their filling.", "cell": "A periodic cell of 616 atoms, 15.4 Å long along the line, has two straight dislocations of opposite sign, joined by a ribbon of intrinsic stacking fault. Each lies 16 Å from the nearest other, and the cell was strained to cancel its mean stress, except along the line. One dislocation takes the defect.", "method": "Plane-wave PAW DFT in our DFT code, at 0 K, with no vibrations or spin–orbit coupling. Every run has a cutoff of 330 eV (the middle of its fade, and below the program's default for many elements) and Gaussian smearing of 0.01 eV. r²SCAN relaxed the structures, at its own lattice. The values in HSE06 and a dielectric-dependent r²SCAN hybrid (8.5% exact exchange, which is 1/ε∞ in r²SCAN) are single points on those. Each supercell's energy follows our DFT code's search for lower electronic states, magnetic ones included. The reference is a perfect supercell of 576 atoms with the same length along the line. Forces are under 0.02 eV/Å, at the k-point (¼, ¼, ¼). Charged cells have Kumagai and Oba's correction, with r²SCAN's static permittivity (a mean of 11.7), and the two cells are aligned by the potential at the atoms farthest from the cores. A charge counts only where our own test finds its carriers bound to the defect, and not spread through the cell or along a core. A carrier that only a hybrid's own relaxation would trap is missed.", "search": "At the core the learned potential PET-MAD made 96 relaxations, from unlike hollows and other places and from random leaps. At each charge of the main search another learned potential relaxed 76 starts. In 48 more in all, the interstitial had changed places with a near atom. DFT relaxed 9 structures: the lowest of those, and at other charges its own lowest. The perfect crystal was searched likewise, with 2 in DFT.", "known_errors": "This kind of calculation missed its small check against measurements. In Si, r²SCAN binds neutral O 44% and neutral B 90% more strongly than measured, and neutral Au 53% more weakly, though measurements average over sites. A weaker check of sites, mostly against images of nitride alloys, passed with 9 of 10: in eight cases in GaN, AlN and diamond (four from one experiment) r²SCAN puts the solute on the observed side of the core, as its size alone would, and in GaN it picks the dislocation that gathers more Al, but not the one that gathers more Mg. Binding energies in other hosts, and the charge levels, are unchecked. In 15 repeats, a cell with 1.8 times the atoms changed r²SCAN's binding by 0.025 eV (3%) on average, and by up to 0.08 eV (20%) for a charged dopant in GaAs. In 5, a longer line changed it by 0.016 eV (1%) on average. In 29 random cases, two searches from different seeds, one twice as wide and neither with exchanges of atoms, gave main values within 0.05 eV in 25. For a vacancy and an interstitial in SiC they differed by 0.6 and 0.7 eV (19 and 66%). In 6 cases the energy at some charge differed by over 0.1 eV, so the other charges and the levels are less sure. On 67 bindings in 14 semiconductors, r²SCAN in VASP differed by 0.024 eV (2%) on average, and at most by 0.18 eV (43%), for Cu in InP. That leaves out five in which VASP ended in another spin state, and those in which it gave no value. In 58 tests of r²SCAN, PBEsol and RPBE on small cells, these settings gave forces within 0.5% of those at 600 eV with the default cores.", "charge": {"at_the_core": 1, "in_the_perfect_crystal": 1}, "binding_energy_eV": {"r²SCAN": 0.97, "HSE06": 0.94, "dielectric-dependent r²SCAN hybrid": 0.96}, "agreement": "All find attraction. They span 0.03 eV, or 3% of their mean size.", "by_charge": {"+3": {"r²SCAN at the core": "leaves holes in a band", "r²SCAN in the perfect crystal": "not calculated"}, "+1": {"r²SCAN at the core": "12 Si at 2.60–3.20 Å, 0.0 μB", "r²SCAN in the perfect crystal": "10 Si at 2.51–2.78 Å, 0.0 μB", "binding_eV": {"r²SCAN": 0.97, "HSE06": 0.94}}, "0": {"r²SCAN at the core": "leaves electrons in a band", "r²SCAN in the perfect crystal": "leaves electrons in a band"}, "−1": {"r²SCAN at the core": "leaves electrons in a band", "r²SCAN in the perfect crystal": "not calculated"}}, "charge_levels": {"about": "Transitions between the charges that count, in eV above the perfect crystal's valence edge, so with no shallow, hydrogen-like ones. HSE06 has only the charges that r²SCAN makes stable, or nearly so, in or near its gap, at the core or in the crystal. The core's are given only within the window in which the clean core stays neutral, as judged by the clean array's bands and by opening a bond to trap two carriers.", "r²SCAN": {"crystal's_gap": 0.77, "in_the_perfect_crystal": "none found", "window": [0.15, 0.54], "at_the_core": "none found", "binding_eV_with_the_Fermi_level_at_the_window's_ends": [0.97, 0.97]}, "HSE06": {"crystal's_gap": 1.15, "in_the_perfect_crystal": "none found", "window": [0.17, 0.92], "at_the_core": "none found", "binding_eV_with_the_Fermi_level_at_the_window's_ends": [0.94, 0.94]}}, "by_place": {"about": "r²SCAN's binding at each unlike place that it relaxed, with the charge +1 there and in the perfect crystal.", "columns": ["x from the core's middle (Å)", "y", "the clean site's volume (% over the crystal's)", "nearest atoms", "binding (eV)"], "rows": [[3.8, 1.4, 6.5, "12 Si at 2.60–3.20 Å", 0.97], [0.4, -2.3, 3.7, "9 Si at 2.55–3.06 Å", 0.93], [-0.2, -2.0, 1.0, "9 Si at 2.55–3.03 Å", 0.89]]}, "structures_in_r²SCAN": {"about": "Of the main states. Atoms are given in Å from the guest, with z along the line, and at the core y normal to {111}. The crystal's nearest neighbours are 2.36 Å apart. An interstitial's clean site is the six nearest atoms of the clean cell. A Löwdin charge depends on its basis, and suits only a comparison of the two places.", "clean_core": {"period_ang": 3.85, "in_7.70_ang_of_line": {"rings_of_3_4_5_or_7_atoms": {"5": 4, "7": 6}, "atoms_without_their_four_usual_neighbours": {}}, "shortest_and_longest_bonds_ang": {"Si–Si": [2.26, 2.56]}, "least_and_greatest_bond_angle_deg": [85, 134]}, "at_the_core": {"ang_from_the_core's_middle": 4.0, "side": "away from the extra half-plane (stretched)", "clean_site's_Voronoi_volume_percent_over_the_crystal's": 6.5, "electron's_potential_energy_at_the_clean_site_over_the_far_atoms'_eV": -0.31, "nearest_atoms": "12 Si at 2.60–3.20 Å", "host_atoms_that_moved_over_0.3_bonds": 0, "Lowdin_charge_e": 0.75, "moment_added_to_the_cell_muB": 0.0, "charge_correction_eV": 0.07, "atoms": ["Na 0.00 0.00 0.00", "Si -1.10 -1.39 1.91", "Si -1.19 1.38 -1.90", "Si 2.37 1.24 0.10", "Si 2.41 -1.25 -0.01", "Si -1.07 -1.32 -2.15", "Si -1.18 1.31 2.13", "Si 1.15 2.06 -1.83", "Si 1.22 -2.07 1.90", "Si 1.22 -2.06 -1.98", "Si -2.06 -2.33 -0.21", "Si 1.14 2.03 2.06", "Si -2.15 2.36 0.17"]}, "in_the_perfect_crystal": {"nearest_atoms": "10 Si at 2.51–2.78 Å", "host_atoms_that_moved_over_0.3_bonds": 0, "Lowdin_charge_e": 0.76, "moment_added_to_the_cell_muB": 0.0, "charge_correction_eV": 0.07, "atoms": ["Na 0.00 0.00 0.00", "Si 1.18 -0.84 -2.04", "Si 1.18 -0.84 2.04", "Si 0.00 2.51 0.00", "Si -2.36 -0.84 0.00", "Si -2.27 1.60 0.00", "Si 1.14 1.60 -1.96", "Si -1.13 -1.61 -1.96", "Si 1.14 1.60 1.96", "Si -1.13 -1.61 1.96", "Si 2.27 -1.61 0.00"]}}, "run_times": ["r²SCAN relaxation of the host alone in the dipole's cell, with a search for lower electronic states, in our DFT code (616 atoms): 462 s on 32 vCPUs (AMD EPYC).", "a search of a defect's sites and shapes, with the learned potential PET-MAD, 2 runs (576 to 616 atoms): 329 to 478 s each on 16 vCPUs (AMD EPYC, Intel Xeon).", "r²SCAN relaxation of the defect in the dipole's cell, with a search for lower electronic states, in our DFT code, 9 runs (617 atoms): 29 to 90 s each on one H100.", "relaxations with a learned potential, and not DFT, 10 runs (577 to 617 atoms): 3 to 14 s each on one shared H100.", "HSE06 single point of the defect in the dipole's cell, with a search for lower electronic states, in our DFT code (617 atoms): 54 s on one H100.", "HSE06 single point of the host alone in the dipole's cell, with a search for lower electronic states, in our DFT code (616 atoms): 51 s on one H200.", "r²SCAN relaxation of carriers that the clean core traps, in the dipole's cell, with a search for lower electronic states, in our DFT code, 2 runs (616 atoms): 401 to 707 s each on 32 vCPUs (AMD EPYC).", "dielectric-dependent r²SCAN hybrid single point of the defect in the dipole's cell, with a search for lower electronic states, in our DFT code (617 atoms): 68 s on one H100.", "dielectric-dependent r²SCAN hybrid single point of the host alone in the dipole's cell, with a search for lower electronic states, in our DFT code (616 atoms): 67 s on one H200.", "r²SCAN relaxation of the host alone in the perfect supercell, with a search for lower electronic states, in our DFT code (576 atoms): 321 s on 32 vCPUs (AMD EPYC).", "r²SCAN relaxation of the defect in the perfect supercell, with a search for lower electronic states, in our DFT code, 2 runs (577 atoms): 25 to 33 s each on one H100.", "HSE06 single point of the defect in the perfect supercell, with a search for lower electronic states, in our DFT code (577 atoms): 47 s on one H100.", "HSE06 single point of the host alone in the perfect supercell, with a search for lower electronic states, in our DFT code (576 atoms): 47 s on one H100.", "dielectric-dependent r²SCAN hybrid single point of the defect in the perfect supercell, with a search for lower electronic states, in our DFT code (577 atoms): 60 s on one H100.", "dielectric-dependent r²SCAN hybrid single point of the host alone in the perfect supercell, with a search for lower electronic states, in our DFT code (576 atoms): 56 s on one H200."]}